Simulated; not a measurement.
{"material": "amorphous Al₆₁Si₂₅B₁₄ oxide", "nominal_atomic_percent": {"Al": 23.24, "B": 5.33, "O": 61.9, "Si": 9.52}, "how_its_cells_were_made": "The learned potential PET-MAD-S 1.6 cooled 6 melts of about 100 atoms (starting temperature 3600 to 4300 K) at 100 to 120 K/ps, with its pressure corrected to DFT's, to 45% of their starting temperature, and then to 300 K in a few ps. VASP, in r²SCAN+rVV10 without spin, then relaxed each glass's atoms and volume at 0 K. Springs kept the hot anions from pairing. So fast a quench leaves more disorder than a real glass has, and the composition may really crystallise or unmix.", "cells": 6, "density": {"method": "The volume that VASP's r²SCAN+rVV10 gave after the learned potential's quench.", "known_error": "It was 4% from the measured density (root mean square) in 45 oxide glasses and dense films.", "g_per_cm3": 2.72}, "thermal_conductivity": {"method": "Calculated by the harmonic theory of Allen and Feldman, in r²SCAN+rVV10 without spin, by our plane-wave PAW DFT code. That relaxed each cell's atoms again at its volume, to 0.003 eV/Å, and found its force constants by perturbation theory, at 500 eV and Γ. They were interpolated to 4×4×4 wavevectors, with the long-ranged forces of the Born charges. A mode's diffusivity sums its couplings to the others by the heat flux, and we gave that sum's delta function a Gaussian's standard deviation of 1.5 to 1.6 meV, which is four spacings of the lower half of the modes. The modes have Bose–Einstein statistics, and the structure is frozen at every temperature. Anharmonicity, the long free paths of sound waves, any electrons' heat and a film's interfaces are left out.", "known_error": "It usually reads low, and it failed its check on films. For about 55 bulk oxide glasses at room temperature, it gave a median 0.8 of the measured value, and 0.65 to 1.1 for eight in ten. About a quarter of those were measured as diffusivities, which we multiplied by our own heat capacities. For 19 oxide and nitride films the median was 0.8 too, but that range was 0.5 to 1.6, and it predicted the changes between one laboratory's films no better than assuming none. In–Zn and In–Ga–Zn oxides read 0.45 to 0.75, and no oxide of Hf or Zr could be checked. Other temperatures are nearly unchecked, and the cold values can be much lower still, as Si₃N₄'s was at 100 K.", "numerical_tests": "In tests on three to fourteen oxide cells each, other k-points, a higher cutoff or HSE06 moved the value at 300 K by under 2%. Twice the atoms moved Al₂O₃'s by 2%, and SiO₂'s by −1 ± 8%. VASP's force constants, with our own sum, agreed within 3% in two cells.", "cautions": ["Some of these results are doubtful; see the notes after them."], "at_300_k_w_per_m_k": 1.07, "its_standard_error_over_the_cells": 0.02, "by_cell_at_300_k_w_per_m_k": {"1": 1.15, "2": 1.06, "3": 1.11, "4": 1.07, "5": 1.01, "6": 1.02}, "thermal_diffusivity_at_300_k_mm2_per_s": 0.503, "by_temperature_w_per_m_k": {"100 K": 0.461, "150 K": 0.688, "200 K": 0.855, "250 K": 0.978, "300 K": 1.07, "400 K": 1.19, "500 K": 1.26, "600 K": 1.31}, "notes_on_the_results": {"cautions": ["In cells 2 and 6, some interpolated modes away from Γ are imaginary, and are left out."]}}, "minimum_thermal_conductivity": {"method": "Cahill and Pohl's formula, for comparison, with the speeds of sound from Voigt's averages of VASP's r²SCAN+rVV10 elastic constants. For those a learned potential proposed how the ions follow a strain.", "known_error": "For about 75 oxides and nitrides, the value at 300 K was a median 1.0 times the measured one, and 0.7 to 1.6 for eight in ten. Such cells' Young's moduli average about a fifth under the measured ones, so the speeds are probably a tenth low.", "longitudinal_and_transverse_speeds_km_per_s": [6.86, 3.93], "at_300_k_w_per_m_k": 1.3, "at_high_temperature_w_per_m_k": 1.6}, "thermodynamics": {"method": "Our harmonic sums over the same r²SCAN+rVV10 modes of our DFT code, at constant volume.", "known_error": "They weren't checked against measurements. They leave out anharmonicity, expansion, the glass transition and the configurational entropy.", "heat_capacity_j_per_g_k": {"100 K": 0.247, "150 K": 0.414, "200 K": 0.56, "250 K": 0.682, "300 K": 0.782, "400 K": 0.929, "500 K": 1.03, "600 K": 1.09}, "vibrational_entropy_at_300_k_j_per_k_and_mole_of_atoms": 13.3, "zero_point_energy_mev_per_atom": 100.0}, "vibrations": {"method": "Our sums over the same harmonic r²SCAN+rVV10 modes and Allen–Feldman diffusivities of our DFT code, with the cells pooled. A participation ratio is 1 where all atoms share a mode's energy equally.", "known_error": "They weren't checked against measurements. In four cells of various glasses, VASP's wavenumbers agreed within about 5 cm⁻¹ (root mean square). So small a cell describes the lowest band poorly, and overstates a localised mode's participation ratio.", "columns": ["per cent of the modes", "their mean diffusivity in mm²/s", "per cent of the conductivity at 300 K", "their mean participation ratio at Γ", "per cent of the infrared intensity at Γ, by the Born charges of every cell"], "by_wavenumber_per_cm": {"0 to 100": [3.5, 1.056, 11.8, 0.38, 0.2], "100 to 200": [11.3, 0.693, 24.4, 0.47, 1.1], "200 to 300": [13.4, 0.585, 22.6, 0.47, 2.8], "300 to 400": [13.4, 0.479, 16.7, 0.47, 6.4], "400 to 500": [10.6, 0.396, 9.4, 0.44, 9.1], "500 to 600": [9.3, 0.352, 6.2, 0.39, 8.9], "600 to 700": [9.5, 0.282, 4.1, 0.34, 12.4], "700 to 800": [8.2, 0.256, 2.6, 0.29, 11.9], "800 to 900": [5.7, 0.195, 1.1, 0.18, 10.0], "900 to 1000": [4.3, 0.13, 0.4, 0.1, 7.5], "1000 to 1100": [4.9, 0.133, 0.4, 0.11, 10.4], "1100 to 1200": [2.8, 0.152, 0.2, 0.07, 7.5], "1200 to 1300": [1.3, 0.101, 0.0, 0.04, 3.8], "1300 to 1400": [0.6, 0.071, 0.0, 0.03, 2.2], "1400 to 1500": [0.8, 0.053, 0.0, 0.02, 3.3], "1500 to 1600": [0.5, 0.05, 0.0, 0.02, 2.3], "1600 to 1700": [0.1, 0.019, 0.0, 0.02, 0.2]}}, "dielectric_response": {"method": "Perturbation theory in r²SCAN+rVV10 by our DFT code, on a shifted 2×2×2 mesh, with the ions' part from the harmonic modes at Γ. One soft mode can dominate that part in a cell, so these are medians over every cell.", "known_error": "These weren't themselves checked against measurements. In 356 oxide cells both constants were a median 2% above those of a method in VASP, whose static constant erred by about 25% against measured oxides. That one was 1.6 to 1.8 times too high for five of nine films with much La or Zr, and only 0.4 to 0.6 of the four highest measured constants, those of Nb₂O₅, SrTa₂O₆, LaLuO₃ and a bismuth borate.", "electronic_dielectric_constant": 2.53, "static_dielectric_constant": 6.46, "mean_born_charges_e": {"Al": 2.75, "B": 2.21, "O": -1.71, "Si": 3.17}}, "run_times": ["r²SCAN+rVV10 relaxation, perturbation theory with a field and Allen–Feldman sums in our DFT code, 6 runs (97 to 102 atoms): 277 to 392 s each on 16 vCPUs (AMD EPYC)."]}